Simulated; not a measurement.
{"material": "amorphous SiO₂/largely crystalline HfO₂ with an oxide layer of 75% Th and 25% Mg", "family": "dipole layers between amorphous silica and largely crystalline hafnia", "design": {"dopant": "Th", "codopant": "Mg", "share": 25}, "added_cations_1e14_per_cm2": {"Mg": 1.81, "Th": 5.44}, "method": "Learned potentials made this structure. NEP89 quenched the two films, and PET-MAD relaxed them, and then, with every mass set to 25 u, melted the middle of the stack at 5000 K, held it at 3200 K for 4.5 ps, cooled it to 1400 K in 9 ps and then to 100 K, and relaxed it. r²SCAN at 500 eV (PAW, Γ point, dipole correction) then relaxed it for up to 12 steps, towards 0.12 eV/Å. Atoms tagged 0 stayed where the potentials put them, and those tagged 2 moved as one body. The undoped stacks' and crystalline oxides' values were calculated beforehand in the DFT code, with the same PAW files. A threshold shift is the vacuum step of a blank, which is the same stack with a layer of HfO₂, less this stack's.", "check_against_measurements": "This method missed its check: for six elements, differences between mean shifts were 0.32 V off, where 0.25 was allowed and predicting no change gives 0.44. That supports a large change's direction, and not its size. The other quantities are unchecked. No measured shift was compared for Th.", "limits": "There is no silicon channel, gate metal or fixed charge, and the layer was put at the interface by hand. The potentials have no explicit long-range electrostatics. PET-MAD's energies favour large dipoles more than r²SCAN's do, so it probably exaggerates differences between layers. The slab's free faces can set its gap. The melt's height is fixed by an assumed volume for each oxide, which the added thickness mostly repeats.", "note": "This is one small glass. Its step scatters from glass to glass by 0.6 to 1.2 V, depending on the layer, so only the mean of many is a prediction. A state's shares are as the DFT code divides it among the atoms, and another division would give other shares.", "zero_of_the_shifts": "The blank only adds HfO₂ to HfO₂, which should shift nothing, yet its vacuum step lies 0.26 ± 0.05 V from that of the stack with no layer, for an unknown cause. So the zero of these shifts is unsure by about that much, and those from the blank were mostly more negative than the measured ones.", "threshold_shift_of_all_cells_V": {"mean": -0.426, "standard_error": 0.066, "cells": 126, "mean_from_the_stack_with_no_layer": -0.151}, "r2SCAN": {"vacuum_step_hafnia_less_silica_eV": -1.46, "slab_gap_eV": 4.182, "highest_filled_state_shares": {"O": 0.94, "Si": 0.0, "Hf": 0.04, "Th": 0.02, "Mg": 0.0}, "lowest_empty_state_shares": {"O": 0.37, "Si": 0.0, "Hf": 0.27, "Th": 0.34, "Mg": 0.01}, "threshold_shift_V": -0.041, "largest_force_left_eV_per_angstrom": 0.072, "dopants": {"Mg": {"effective_coordination_number": 3.96, "oxygen_bond_angstrom": 2.023, "share_of_its_oxygens_on_Si": 0.56, "share_of_its_oxygens_on_Hf": 0.44}, "Th": {"effective_coordination_number": 6.37, "oxygen_bond_angstrom": 2.37, "share_of_its_oxygens_on_Si": 0.45, "share_of_its_oxygens_on_Hf": 0.71}}, "Si_O_Si_bridges": 40, "oxygens_on_one_Si": 17, "O_O_bonds": 0}, "structure_from_the_learned_potentials": {"cell_angstrom": [10.5, 10.5, 29.0], "elements": "O Si O O O O Si O O O Si O O O Si O O Si O Si O Si O O O Si O Si Si O Si Si O O O O Si O O O O O Si O O O O O Si Si Si Si O O O O O O O O Si O O Si Si Si O O Si O Si O O Hf O Hf Hf Hf Hf O Hf O Hf Hf O O Hf O Hf O Hf O Hf O O Hf O O O Hf O Hf O O O O O O O O O O Hf O O O O O O O O O O O Hf Hf Hf O Hf O O Hf O O O O Hf O Hf O Hf O O O Th Mg O O O O Th Th Th O O O O O Th O O O Mg O Th O", "tags": "0101000010011010010001010111010000100011110111101101010110111110100100111122112212211212121122221111122122211221212221111222122111121211122221211111111111111111111111", "positions_angstrom": [[2.121, 7.28, 5.061], [6.107, 8.628, 9.772], [10.264, 1.556, 7.796], [6.039, 4.918, 18.305], [2.691, 8.242, 7.55], [8.355, 8.876, 6.615], [4.831, 10.38, 5.944], [0.05, 10.174, 5.835], [8.953, 7.63, 14.184], [6.27, 8.581, 8.183], [0.687, 0.964, 6.572], [2.246, 9.646, 11.183], [1.45, 2.69, 9.801], [10.127, 7.461, 5.432], [1.891, 8.683, 12.44], [0.096, 8.623, 7.848], [5.405, 4.219, 6.211], [5.198, 5.861, 9.974], [1.073, 3.748, 7.401], [0.381, 2.865, 8.555], [3.674, 9.359, 5.366], [9.081, 2.772, 10.98], [3.021, 3.514, 5.538], [9.706, 5.162, 14.878], [0.8, 4.905, 5.077], [8.6, 6.294, 15.031], [5.134, 4.597, 13.498], [5.585, 8.955, 16.716], [0.868, 6.426, 5.645], [8.688, 6.749, 16.623], [1.425, 3.586, 5.825], [3.498, 0.993, 8.167], [4.831, 1.484, 5.47], [4.603, 10.494, 7.537], [7.171, 9.738, 10.265], [6.742, 6.724, 6.454], [9.913, 8.779, 6.386], [4.023, 2.496, 7.769], [3.5, 0.915, 9.755], [3.683, 6.352, 10.109], [7.436, 1.007, 15.139], [10.065, 9.926, 14.399], [6.857, 8.356, 6.697], [2.485, 7.201, 12.19], [4.654, 9.126, 10.265], [9.563, 3.325, 9.492], [7.724, 3.323, 11.612], [1.055, 6.288, 7.263], [2.26, 6.383, 10.798], [5.804, 5.023, 14.883], [1.317, 7.613, 8.153], [9.603, 8.854, 13.313], [0.813, 2.128, 5.422], [2.398, 7.226, 17.937], [2.126, 0.716, 7.315], [5.347, 4.472, 10.738], [2.447, 2.658, 12.4], [6.137, 9.443, 5.701], [8.935, 1.124, 10.942], [1.328, 7.186, 9.719], [3.71, 10.269, 10.877], [0.307, 8.389, 12.392], [1.673, 4.924, 11.165], [5.452, 5.758, 6.824], [7.838, 0.058, 11.484], [3.242, 7.932, 6.033], [4.287, 6.706, 6.217], [6.216, 7.097, 10.348], [4.372, 2.923, 6.226], [5.309, 5.519, 8.431], [1.451, 3.317, 11.328], [8.401, 9.37, 12.409], [2.712, 2.129, 18.114], [7.733, 6.058, 18.412], [2.579, 3.491, 21.918], [4.33, 4.906, 22.404], [4.344, 6.332, 17.859], [9.493, 3.743, 19.659], [4.329, 10.153, 22.417], [6.084, 6.018, 22.124], [6.178, 8.643, 19.789], [9.578, 3.488, 21.922], [0.829, 4.903, 22.404], [4.271, 0.736, 18.725], [5.461, 2.255, 17.839], [2.579, 0.766, 22.121], [9.862, 7.786, 20.135], [4.328, 8.779, 23.889], [0.876, 1.831, 16.853], [7.825, 3.53, 23.877], [5.947, 0.211, 14.345], [8.883, 4.257, 17.746], [9.58, 2.237, 23.506], [2.578, 8.74, 21.934], [4.326, 3.534, 23.875], [0.83, 10.151, 22.417], [6.337, 7.553, 17.818], [7.744, 4.722, 20.261], [0.571, 9.901, 20.274], [2.638, 8.472, 19.766], [5.769, 9.867, 18.134], [7.831, 4.903, 22.407], [0.829, 6.338, 23.935], [7.762, 10.033, 20.316], [4.33, 1.094, 23.934], [6.076, 3.493, 21.92], [6.077, 8.741, 21.934], [0.526, 10.396, 16.963], [7.872, 2.306, 19.493], [0.83, 1.093, 23.936], [0.832, 3.532, 23.875], [6.315, 3.657, 15.594], [2.58, 7.484, 23.513], [4.367, 4.685, 20.298], [7.835, 6.337, 23.938], [9.579, 0.76, 22.126], [6.081, 0.766, 22.124], [4.368, 2.155, 20.144], [9.836, 2.313, 15.723], [4.747, 1.853, 14.279], [2.335, 1.313, 15.49], [9.581, 6.016, 22.12], [9.578, 8.737, 21.933], [4.329, 6.339, 23.933], [6.057, 3.409, 19.767], [7.828, 10.151, 22.419], [6.08, 2.241, 23.505], [3.058, 4.7, 18.007], [2.806, 3.557, 19.738], [9.502, 8.845, 18.523], [10.396, 2.074, 18.759], [2.58, 2.242, 23.503], [4.393, 9.925, 20.321], [2.578, 6.018, 22.119], [6.733, 9.004, 15.55], [9.763, 6.018, 19.048], [9.371, 0.319, 19.354], [7.83, 1.092, 23.939], [9.581, 7.484, 23.513], [0.83, 8.779, 23.889], [6.081, 7.486, 23.515], [7.718, 7.329, 20.01], [7.825, 8.778, 23.891], [1.504, 3.848, 15.969], [0.679, 5.805, 17.125], [2.894, 1.048, 13.547], [4.329, 7.916, 16.509], [4.576, 5.409, 15.908], [6.753, 0.792, 12.448], [7.045, 6.018, 14.712], [2.33, 9.199, 16.117], [9.079, 9.253, 16.281], [5.518, 2.902, 12.145], [0.642, 7.657, 16.001], [0.932, 4.264, 20.145], [10.403, 3.137, 11.998], [4.258, 0.479, 12.203], [4.659, 10.254, 15.956], [3.878, 3.099, 16.18], [4.426, 7.455, 19.623], [2.428, 9.442, 13.766], [2.822, 9.88, 18.286], [0.07, 3.536, 14.38], [8.416, 0.425, 17.612], [7.766, 2.435, 16.821], [1.198, 7.227, 20.27]]}, "structure_after_r2SCAN": {"cell_angstrom": [10.5, 10.5, 29.0], "elements": "O Si O O O O Si O O O Si O O O Si O O Si O Si O Si O O O Si O Si Si O Si Si O O O O Si O O O O O Si O O O O O Si Si Si Si O O O O O O O O Si O O Si Si Si O O Si O Si O O Hf O Hf Hf Hf Hf O Hf O Hf Hf O O Hf O Hf O Hf O Hf O O Hf O O O Hf O Hf O O O O O O O O O O Hf O O O O O O O O O O O Hf Hf Hf O Hf O O Hf O O O O Hf O Hf O Hf O O O Th Mg O O O O Th Th Th O O O O O Th O O O Mg O Th O", "tags": "0101000010011010010001010111010000100011110111101101010110111110100100111122112212211212121122221111122122211221212221111222122111121211122221211111111111111111111111", "positions_angstrom": [[2.121, 7.28, 5.061], [6.154, 8.689, 9.76], [10.264, 1.556, 7.796], [6.106, 5.062, 18.205], [2.691, 8.242, 7.55], [8.355, 8.876, 6.615], [4.831, 10.38, 5.944], [0.05, 10.174, 5.835], [8.995, 7.737, 14.057], [6.27, 8.581, 8.183], [0.687, 0.964, 6.572], [2.29, 9.66, 11.114], [1.471, 2.665, 9.775], [10.127, 7.461, 5.432], [1.875, 8.733, 12.378], [0.096, 8.623, 7.848], [5.405, 4.219, 6.211], [5.283, 5.944, 9.968], [1.073, 3.748, 7.401], [0.381, 2.865, 8.555], [3.674, 9.359, 5.366], [9.143, 2.836, 10.987], [3.021, 3.514, 5.538], [9.713, 5.266, 14.735], [0.8, 4.905, 5.077], [8.61, 6.401, 14.875], [5.006, 4.663, 13.49], [5.623, 9.041, 16.626], [0.868, 6.426, 5.645], [8.676, 6.86, 16.463], [1.425, 3.586, 5.825], [3.498, 0.993, 8.167], [4.831, 1.484, 5.47], [4.603, 10.494, 7.537], [7.149, 9.915, 10.128], [6.742, 6.724, 6.454], [9.913, 8.779, 6.386], [4.023, 2.496, 7.769], [3.57, 0.934, 9.759], [3.779, 6.446, 10.175], [7.417, 1.086, 15.06], [9.957, 10.086, 14.201], [6.857, 8.356, 6.697], [2.44, 7.224, 12.205], [4.693, 9.125, 10.265], [9.598, 3.385, 9.49], [7.812, 3.397, 11.652], [1.055, 6.288, 7.263], [2.324, 6.412, 10.795], [5.836, 5.158, 14.766], [1.317, 7.613, 8.153], [9.573, 8.955, 13.148], [0.813, 2.128, 5.422], [2.404, 7.331, 17.879], [2.126, 0.716, 7.315], [5.489, 4.578, 10.751], [2.552, 2.658, 12.308], [6.137, 9.443, 5.701], [9.002, 1.19, 10.905], [1.375, 7.182, 9.71], [3.766, 10.274, 10.874], [0.29, 8.506, 12.239], [1.776, 4.926, 11.108], [5.452, 5.758, 6.824], [7.858, 0.144, 11.382], [3.242, 7.932, 6.033], [4.287, 6.706, 6.217], [6.324, 7.162, 10.333], [4.372, 2.923, 6.226], [5.309, 5.519, 8.431], [1.53, 3.329, 11.278], [8.354, 9.359, 12.209], [2.739, 2.26, 17.988], [7.788, 6.206, 18.286], [2.64, 3.667, 21.79], [4.391, 5.081, 22.275], [4.385, 6.432, 17.815], [9.54, 3.888, 19.528], [4.39, 10.328, 22.289], [6.145, 6.193, 21.995], [6.233, 8.808, 19.67], [9.639, 3.663, 21.794], [0.89, 5.078, 22.275], [4.315, 0.884, 18.582], [5.488, 2.399, 17.654], [2.64, 0.941, 21.993], [9.886, 7.929, 20.014], [4.389, 8.954, 23.761], [0.916, 1.956, 16.721], [7.886, 3.705, 23.748], [5.958, 0.262, 14.244], [8.932, 4.399, 17.624], [9.641, 2.412, 23.377], [2.64, 8.915, 21.805], [4.387, 3.709, 23.746], [0.891, 10.326, 22.289], [6.398, 7.715, 17.705], [7.807, 4.879, 20.144], [0.641, 10.076, 20.144], [2.669, 8.612, 19.662], [5.815, 10.01, 18.006], [7.892, 5.079, 22.279], [0.89, 6.513, 23.806], [7.834, 10.184, 20.19], [4.391, 1.27, 23.806], [6.137, 3.668, 21.791], [6.138, 8.916, 21.806], [0.554, 10.524, 16.811], [7.906, 2.466, 19.367], [0.891, 1.268, 23.807], [0.893, 3.707, 23.746], [6.432, 3.801, 15.419], [2.641, 7.66, 23.385], [4.406, 4.862, 20.154], [7.896, 6.512, 23.809], [9.64, 0.936, 21.998], [6.142, 0.941, 21.995], [4.435, 2.317, 20.001], [9.863, 2.417, 15.591], [4.795, 1.943, 14.204], [2.394, 1.423, 15.397], [9.642, 6.191, 21.991], [9.638, 8.912, 21.804], [4.39, 6.514, 23.805], [6.119, 3.56, 19.65], [7.889, 10.326, 22.291], [6.141, 2.416, 23.376], [3.106, 4.812, 17.862], [2.861, 3.701, 19.594], [9.565, 8.968, 18.384], [10.423, 2.217, 18.611], [2.641, 2.417, 23.375], [4.463, 10.104, 20.2], [2.639, 6.193, 21.99], [6.738, 9.072, 15.421], [9.819, 6.177, 18.908], [9.439, 0.446, 19.206], [7.891, 1.267, 23.811], [9.642, 7.659, 23.385], [0.891, 8.954, 23.761], [6.142, 7.662, 23.386], [7.759, 7.475, 19.896], [7.886, 8.953, 23.762], [1.535, 3.965, 15.834], [0.716, 5.934, 16.993], [2.936, 1.092, 13.486], [4.347, 8.021, 16.475], [4.688, 5.554, 15.867], [6.808, 0.881, 12.373], [7.066, 6.142, 14.464], [2.379, 9.307, 16.051], [9.092, 9.383, 16.135], [5.576, 2.981, 12.129], [0.666, 7.799, 15.887], [0.986, 4.399, 19.985], [10.489, 3.182, 11.983], [4.328, 0.41, 12.232], [4.67, 10.324, 15.849], [3.898, 3.244, 16.01], [4.482, 7.625, 19.523], [2.38, 9.508, 13.704], [2.864, 10.02, 18.189], [0.076, 3.641, 14.245], [8.452, 0.545, 17.491], [7.806, 2.558, 16.699], [1.219, 7.401, 20.224]]}, "run_times": ["melt and quench of 2 cells with the learned potential PET-MAD, 64 runs (166 atoms): 3,061 to 6,061 s each on 4 vCPUs (AMD EPYC, Intel Xeon).", "r²SCAN relaxation, 127 runs (166 atoms): 162 to 914 s each on 16 vCPUs (AMD EPYC, Intel Xeon).", "HSE06 single point, 4 runs (166 atoms): 492 to 948 s each on 16 vCPUs (AMD EPYC, Intel Xeon)."]}